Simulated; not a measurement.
{"step": "CH3CH2CH2CH* → CH3CH2CH2C* + H*", "face": "CoSi(100)", "about": "Part of a network of reactions for the thermal atomic layer deposition of CoSi on itself. The slab was cut from the crystal at rev-vdW-DF2's lattice (a = 4.419 Å), and is 7.5 Å thick, with its lowest 50% of atoms held and Co and Si outermost. In rev-vdW-DF2 it had the lowest surface energy, by only 1 to 3%, of 29 endings of 6 low-index faces that aren't polar, each in its smallest cell, at chemical potentials midway between those of the film's equilibria with its two neighbouring solids. In rev-vdW-DF2's tests of this slab with Cl, CO and an adatom, a finer k-mesh than the energies' moved an energy of adsorption by up to 0.008 eV (0.5%), a wider cell (where the site was the same) by 0.005 eV (0.3%), and more held layers by 0.01 eV (0.7%), where the percentages are of those energies' mean size. The clean slab has no moment in rev-vdW-DF2, but r²SCAN+rVV10 has a magnetic state that is 20 meV an atom lower, which isn't used.", "method": "Plane-wave PAW DFT in our DFT code. rev-vdW-DF2 made the structures and vibrations, from starts that learned potentials proposed, and r²SCAN+rVV10, optB88-vdW and RPBE are single points on those structures. optB88-vdW is close kin to rev-vdW-DF2, so their agreement shows little, and RPBE has no dispersion, so it binds large fragments too weakly. A star marks what is adsorbed. Each fragment is alone in its cell on a clean face, where a film that grows is crowded and rough. Energies are electronic, with no zero-point energy unless they say so. The slab is Co48Si48, with its lowest 48 atoms held, in a cell of 1.17 nm² by 25 Å, with a dipole correction. Its k-mesh is 2×2 shifted for structures and 3×3 for energies, which are extrapolated from a Gaussian smearing of 0.2 eV. Each energy had a search for lower electronic states. rev-vdW-DF2's also tested for a magnet, and the other methods have spin only where it found one. Wavenumbers are with the slab held still, so by the reduced mass the stretch of a bond to one of its atoms is too low, by up to about half where that atom is much the lighter. Reactants and products are each at their lowest found, and apart, from runs that aren't among those timed here. Atoms count as bonded within 1.22 times the sum of their covalent radii plus 0.1 Å, and hollows of different stacking aren't told apart.", "search": "The learned potential PET-MAD began 18 scans and 40 guesses with the bonds half made, and refined the lowest, which it also tried at 24 other places. Another learned potential climbed from 32 copies of the lowest tops. DFT tried 4 of the lowest paths, and a lower one may exist. Moves between sites and conformers are taken to be faster than the step. One calculator jumped between all these structures, which is the likely cause of any warning on its trajectory's energy.", "known_errors": ["Against 15 barriers of small molecules on Ru, Rh, Ir and NiAl, derived from measurements (three are those of functionals that match molecular beams, one of them RPBE), the mean absolute error was 0.41 eV (46% of the mean size) in rev-vdW-DF2, 0.50 (55%) in r²SCAN+rVV10, 0.35 (39%) in optB88-vdW and 0.16 (18%) in RPBE. On average rev-vdW-DF2 put the 7 from the gas 0.56 eV (77%) too low, the 5 splittings on the surface 0.29 eV (31%) too low and the 3 recombinations 0.28 eV (22%) too high. In rev-vdW-DF2, 29 differences between them of over 0.2 eV (0.87 on average) were 58% off, and 86% had the right sign. So rev-vdW-DF2 missed our pass mark (0.2 eV and 25%, with differences under 50% off and 85% right in sign). RPBE met it. Trends between faces are barely tested. No measured case had a halogen, a precursor or a large ligand, or was on Mo or a silicide.", "A random 162 steps were searched again on PET-MAD alone, about three times as hard and from another seed. In rev-vdW-DF2 its top was over 0.1 eV lower (about 14% of a typical barrier) in 24, and that much higher in 11. Only 10 of the lower ones were converged saddles that lead to the products, and those were at most 0.5 eV lower.", "As a test of the program alone, VASP made r²SCAN+rVV10 single points on the same structures for 1099 steps of smaller fragments without spin. Its barriers differed from our DFT code's by a mean 0.004 eV (0.6% of their mean size), and by at most 0.03."], "outcome": "The top is a saddle that was converged on DFT's forces, with a negative curvature along its mode. DFT relaxations from its two sides gave the structures before and after it. Those could stop at 0.05 eV/Å, so either may be a shelf and no true minimum.", "top_above_the_reactants_eV": {"rev-vdW-DF2": 0.67, "r²SCAN+rVV10": 0.76, "optB88-vdW": 0.69, "RPBE": 0.9, "range": "0.23 eV, 30% of their mean size (0.09 eV without RPBE)"}, "reaction_energy_eV": {"rev-vdW-DF2": 0.2, "r²SCAN+rVV10": 0.15, "optB88-vdW": 0.2, "RPBE": 0.52, "range": "0.37 eV, 138% of their mean size (0.05 eV without RPBE)", "signs": "agree"}, "rates": {"about": "By transition-state theory, at kT/h over the highest in free energy of the top and the two sides, with no tunnelling, diffusion or count of equivalent paths. Where two fragments meet, a constant is per site, and is to be multiplied by both coverages. The adsorbate's atoms vibrate harmonically on a rigid slab, with imaginary modes and those under 50 cm⁻¹ raised to that, which understates the entropy of what is loosely bound.", "°C": [200, 300, 400], "forward": {"rev-vdW-DF2_zero_point_change_to_the_top_eV": -0.13, "rev-vdW-DF2_prefactor_over_the_top_at_300_°C_per_s": "8.8e+12", "log10_rate_constant_per_s": {"rev-vdW-DF2": [7.2, 8.2, 9.0], "r²SCAN+rVV10": [6.2, 7.5, 8.3], "optB88-vdW": [6.9, 8.0, 8.8], "RPBE": [4.7, 6.2, 7.3], "range": [2.5, 2.0, 1.7], "range_without_RPBE": [1.0, 0.7, 0.7]}}, "backward": {"rev-vdW-DF2_zero_point_change_to_the_top_eV": -0.04, "rev-vdW-DF2_prefactor_over_the_top_at_300_°C_per_s": "2.4e+13", "log10_rate_constant_per_s": {"rev-vdW-DF2": [8.7, 9.6, 10.2], "r²SCAN+rVV10": [7.2, 8.4, 9.2], "optB88-vdW": [8.4, 9.3, 10.0], "RPBE": [9.7, 10.4, 10.9], "range": [2.5, 2.0, 1.7], "range_without_RPBE": [1.5, 1.2, 1.0]}}}, "in_rev-vdW-DF2": {"apart": {"CH3CH2CH2CH*": "C to 1 Co and 1 Si; C to 1 Co; H to 1 Co", "CH3CH2CH2C*": "C to 2 Co and 2 Si", "H*": "H to 1 Co and 1 Si"}, "along_the_path": {"before": {"eV_against_the_top_on_the_structures_mesh": -0.17, "parting_C1–H2_Å": 1.21, "bonded": "C to 2 Co and 1 Si; H to 1 Co"}, "top": {"eV_against_the_top_on_the_structures_mesh": 0.0, "parting_C1–H2_Å": 1.64, "bonded": "C to 2 Co and 1 Si; H to 1 Co"}, "after": {"eV_against_the_top_on_the_structures_mesh": -0.23, "parting_C1–H2_Å": 2.62, "bonded": "C to 2 Co and 1 Si; H to 1 Co and 1 Si"}}, "at_the_top": {"bonds_to_the_slab_Å": {"C1–Si(s)": [1.84], "C1–Co(s)": [1.91, 2.14], "H2–Co(s)": [1.5]}, "own_bonds_Å": {"C1–C3": 1.51, "C3–C6": 1.54, "C6–C9": 1.52}, "bader_charge_e": -0.97, "bader_charges_e": {"C1": -0.99, "C3": 0.07, "C6": 0.05, "C9": 0.03}, "work_function_eV": {"clean": 4.79, "with_it": 4.39}, "d_band_centre_of_the_bonded_atoms_when_clean_eV": -1.2, "largest_move_of_a_slab_atom_Å": 0.3, "wavenumbers_cm-1": "604i 60 88 133 158 209 266 327 369 399 479 602 743 826 869 997 1036 1042 1104 1174 1217 1267 1302 1362 1390 1408 1440 1443 1994 2632 2893 2919 2930 2949 2990 3009", "structure_Å": "C1 0.00 0.00 1.04; H2 0.91 -1.28 1.51; C3 0.06 0.70 2.38; H4 0.20 -0.05 3.18; H5 0.96 1.34 2.42; C6 -1.19 1.52 2.73; H7 -1.54 2.06 1.80; H8 -0.92 2.34 3.42; C9 -2.32 0.69 3.32; H10 -2.03 0.30 4.31; H11 -2.58 -0.17 2.68; H12 -3.24 1.29 3.45; Co(s) 0.30 1.14 -0.75; Si(s) -1.51 -0.31 0.05; Co(s) 0.97 -1.28 0.01"}}, "run_times": ["a search for a fragment's poses with the learned potential PET-MAD (108 atoms): 855 s on 16 vCPUs (AMD EPYC).", "a search for a step's saddles with the learned potential PET-MAD (108 atoms): 1,933 s on 16 vCPUs (AMD EPYC).", "rev-vdW-DF2 search for a saddle and its ends in our DFT code, with the learned potential PET-MAD choosing the steps, 2 runs (108 atoms): 648 to 1,007 s each on 16 vCPUs (AMD EPYC, Intel Xeon).", "rev-vdW-DF2 relaxation of a slab in our DFT code (96 atoms): 26 s on 16 vCPUs (AMD EPYC).", "rev-vdW-DF2 single point on a slab in our DFT code, with a search for lower electronic states, 3 runs (96 to 108 atoms): 18 to 720 s each on 16 vCPUs (AMD EPYC).", "r²SCAN+rVV10 single point on a slab in our DFT code, with a search for lower electronic states, 2 runs (96 to 108 atoms): 173 to 250 s each on 16 vCPUs (AMD EPYC).", "optB88-vdW single point on a slab in our DFT code, with a search for lower electronic states, 2 runs (96 to 108 atoms): 42 to 67 s each on 16 vCPUs (AMD EPYC).", "RPBE single point on a slab in our DFT code, with a search for lower electronic states, 2 runs (96 to 108 atoms): 36 to 84 s each on 16 vCPUs (AMD EPYC).", "searches for saddles and their ends with a learned potential, and not DFT (108 atoms): 17 s on one shared H100.", "rev-vdW-DF2 force constants of an adsorbate by finite differences in our DFT code, 2 runs (108 atoms): 945 to 1,091 s each on 16 vCPUs (AMD EPYC)."]}